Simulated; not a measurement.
{"formula": "Cu3AsO6", "space_group": "P-1", "property": "Bader charges", "method": {"name": "r²SCAN, with Bader's analysis of the density", "program": "our DFT code", "known_error": "In our tests on over 100 crystals, our DFT code's and VASP's mean charges of an element differed by 0.01 e in the median, and by about 0.3 e at most, in perchlorates, where our DFT code's match a calculation with all the electrons."}, "notes": ["Sites are numbered by element in the order of the structure's list, and are given only where an element's atoms differ by 0.05 e or more.", "A Bader charge is not an oxidation state: in a salt it's usually smaller, and in an alloy it also counts how the atoms share the space.", "Our own script averages the atoms' charges, and gives any maximum of the density on a bond between two like atoms of a non-metal or metalloid to those atoms.", "Electrons between the atoms, as in an electride, count as an atom's unless the density has a maximum there.", "The remaining notes are on the crystal's structure and ground state.", "Without a U, r²SCAN can turn an insulating oxide or halide with moments into a metal.", "r²SCAN can give a metal moments that are too large, or that the real one lacks, and can choose the wrong order."], "caution": "The crystal's structure or ground state is in some doubt; see the notes after the results.", "values": {"mean_charges_e": {"Cu": 1.31, "As": 2.85, "O": -1.13}, "charges_of_unlike_sites_e": {"Cu1": 1.25, "Cu2": 1.43, "Cu3": 1.25}, "mean_basin_volumes_Å3": {"Cu": 9.2, "As": 5.9, "O": 11.3}}, "structure": {"cell": {"a": 5.739, "b": 5.946, "c": 5.95, "alpha": 89.32, "beta": 88.24, "gamma": 87.92}, "sites": [["Cu", "2i", 0.0795, 0.5038, 0.2627], ["Cu", "2i", 0.2496, 0.934, 0.5684], ["Cu", "2i", 0.4178, 0.2404, 0.0083], ["As", "1a", 0, 0, 0], ["As", "1h", 0.5, 0.5, 0.5], ["O", "2i", 0.0509, 0.9661, 0.2976], ["O", "2i", 0.082, 0.2959, 0.0018], ["O", "2i", 0.1926, 0.5927, 0.5659], ["O", "2i", 0.309, 0.9396, 0.9061], ["O", "2i", 0.4162, 0.5095, 0.2035], ["O", "2i", 0.4474, 0.2027, 0.5187]], "relaxed_in": "r²SCAN", "starting_structure": "a calculated one from the Alexandria database"}, "ground_state": {"method": "r²SCAN", "program": "our DFT code", "energy_above_hull_meV_per_atom": 75, "magnetic_order": "antiferromagnetic"}, "notes_on_the_results": {"notes": ["The remaining notes are on the crystal's structure and ground state.", "The crystal's structure is within 0.1 Å of space group C2/c.", "The crystal's relaxation began in space group R-3 with 20 atoms in the primitive cell, and didn't keep that symmetry.", "Against the structure on which the magnetic orders were first compared, the lowest one's relaxation strains the crystal by up to 3.6% and shifts atoms by up to 0.42 Å."]}, "run_times": {"this_property": ["Our DFT code, r²SCAN single point with Bader charges (40 atoms, 216 k-points, spin-polarised): 2.8 min on 16 vCPUs (AMD EPYC)."]}}